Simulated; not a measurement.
{"formula": "LaMn2Ir3", "space_group": "P6/mmm", "property": "electric field gradients and quadrupole couplings", "method": {"name": "r²SCAN", "program": "dft", "known_error": "These runs use the DFT code's usual PAW data, as the ground state did."}, "notes": ["The gradients are for atoms at rest. Vzz is the tensor's principal value of largest size. A coupling is the size of eQVzz/h, for the isotope's tabulated quadrupole moment Q (Stone, IAEA, INDC(NDS)-0833, 2021).", "Spin–orbit coupling is left out, which can move the gradients at and beside Ir. In our tests it moved some heavy elements' by next to nothing, and Bi's in Bi₂Se₃ by over half.", "The gradients are those of the magnetic state, whose order, uneven filling of the orbitals or slight distortion can give a site a gradient or an asymmetry that the structure's symmetry forbids. Where it makes a site's atoms differ, the largest is given. An NQR line leaves out the hyperfine field of that order, which would split it.", "The remaining notes are on the crystal's structure and ground state.", "r²SCAN can give a metal moments that are too large, or that the real one lacks, and can choose the wrong order.", "r²SCAN's large moments on Mn made several metals' volumes over 5% too large in our tests."], "caution": "Some of these results are doubtful; see the notes after them.", "structure": {"cell": {"a": 5.478, "c": 4.036}, "sites": [["La", "1a", 0, 0, 0], ["Mn", "2c", "1/3", "2/3", 0], ["Ir", "3g", 0.5, 0, 0.5]], "relaxed_in": "r²SCAN", "starting_structure": "a calculated one from the Alexandria database"}, "values": {"sites": {"La": {"Vzz_1e21_V_per_m2": 3.84, "asymmetry": 0.0, "isotope": "139La", "quadrupole_coupling_size_MHz": 19.1, "highest_NQR_line_MHz": 4.1}, "Mn": {"Vzz_1e21_V_per_m2": -5.43, "asymmetry": 0.0, "isotope": "55Mn", "quadrupole_coupling_size_MHz": 43.3, "highest_NQR_line_MHz": 13.0}, "Ir": {"Vzz_1e21_V_per_m2": -19.3, "asymmetry": 0.34, "Vzz_axis": "at right angles to c", "isotope": "191Ir", "quadrupole_coupling_size_MHz": 380, "highest_NQR_line_MHz": 194}}}, "ground_state": {"method": "r²SCAN", "program": "dft", "energy_above_hull_meV_per_atom": null, "magnetic_order": "ferromagnetic"}, "notes_on_the_results": {"notes": ["By Löwdin's projections in the DFT code, Ir's d orbitals hold 8.06 electrons, and dxy + dx²−y² − (dxz + dyz)/2 − dz² is +0.23, with z along the axis of Vzz. These counts move charge from anions to cations, so they compare only between sites with like neighbours, and to about 0.03 electron. A positive imbalance makes Vzz more positive, but uneven p orbitals, which aren't counted, often outweigh it.", "The gradient at Ir is less sure than the known error says.", "At La and Mn, a coarser mesh of k-points may change the gradient by up to a quarter, or by 0.04 × 10²¹ V/m² where it is small.", "The remaining notes are on the crystal's structure and ground state.", "We don't give the energy above the hull, which is in doubt."]}, "run_times": {"this_property": ["r²SCAN single point with electric field gradients (6 atoms, 4,500 k-points, spin-polarised): 4.5 min on 4 vCPUs (Intel Xeon).", "r²SCAN single point with electric field gradients on a coarser k-mesh as a check (6 atoms, 2,304 k-points, spin-polarised): 2.4 min on 4 vCPUs (Intel Xeon).", "r²SCAN single point (6 atoms, 1,200 k-points, spin-polarised): 70 s on 4 vCPUs (Intel Xeon).", "Together these used 32 vCPU-minutes."]}}